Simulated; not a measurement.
{"formula": "PdPoBr2", "space_group": "P2_1/m", "property": "refractive index and optical absorption", "method": {"name": "r²SCAN+rVV10 by independent particles, moved to HSE06's gap, without excitons, local fields, phonons or spin–orbit coupling", "program": "dft", "known_error": "In our tests on 54 crystals with direct gaps over 1.2 eV, it missed the refractive index measured below the gap by 3% on average, while Abbe numbers were about a quarter too high, and absorption near the edge was often only half the measured."}, "notes": ["Local fields would lower the index and the absorption most for light polarised perpendicular to its layers. In our tests on four layered semiconductors, that index less the one within the layers was 0.2 to 0.6 too high, so a large birefringence may be half the real one, and a small one many times too small or of the wrong sign. If p, d or f levels of Po form a band edge, spin–orbit coupling mixes them, which can shrink the spread between polarisations.", "The onsets share the error of HSE06's gap. In our tests on nine compounds of Pd, Pt or Ir without moments, none an oxide, fluoride or chloride, HSE06 missed the measured gap by 0.3 eV on average, either way.", "Coordinates of k are in the reciprocal axes of the conventional cell.", "The remaining notes are on the crystal's structure and ground state.", "Nearly all the compounds of Po from which the hull is built are copies of like elements' compounds, so a missing competing phase is likelier than usual."], "caution": "Some of these results are doubtful; see the notes after them.", "values": {"refractive_index_at_long_wavelengths": 3.68, "electronic_permittivity": 13.5, "refractive_index_at_589_nm": 4.97, "refractive_index_at_589_nm_by_polarisation": {"at 28° from c": 4.22, "along b": 4.83, "at 49° from a": 5.81}, "birefringence_at_long_wavelengths": 0.851, "birefringence_at_589_nm": 1.589, "abbe_number": null, "onset_of_direct_absorption_at_1_per_μm_eV": 1.41, "onset_above_band_gap_eV": 0.54, "onset_of_direct_absorption_at_10_per_μm_eV": 1.6, "direct_absorption_at_589_nm_per_μm": 35, "efficiency_of_an_ideal_solar_cell_0.5_μm_thick_by_direct_absorption_percent": 17.0}, "structure": {"cell": {"a": 6.889, "b": 3.97, "c": 8.483, "beta": 110.74}, "sites": [["Pd", "2e", 0.2308, 0.25, 0.4799], ["Po", "2e", 0.512, 0.25, 0.3302], ["Br", "2e", 0.0294, 0.25, 0.6889], ["Br", "2e", 0.7089, 0.25, 0.9338]], "relaxed_in": "r²SCAN+rVV10", "starting_structure": "a guess, made by putting other elements into another crystal's structure, with its cell estimated from like compounds, by learned potentials and a fit to DFT's volumes"}, "ground_state": {"method": "r²SCAN+rVV10", "program": "dft", "energy_above_hull_meV_per_atom": 0, "magnetic_order": "none"}, "notes_on_the_results": {"notes": ["Every transition is moved up by 0.30 eV, which makes the least direct gap 1.41 eV, as in HSE06. The band gap in HSE06 is 0.87 eV, and without phonons nothing is absorbed between the two.", "The transition across r²SCAN+rVV10's least direct gap, at a point near k = (0.19, 0.19, 0.31), is allowed: its Kane energy 2|p|²/m is 1.22 eV, as a mean over polarisations.", "Some polarisation reaches 1 per μm at 1.41 eV, and at 1.61 eV all of them do, a spread of 0.20 eV. The first polarisation lies along b and the last along a, 90° apart.", "Up to 8 eV, the mean ε₂, smoothed by 0.1 eV, has peaks of 28 at 2.8 eV and 3.8 at 7.1 eV.", "Light of 589 nm lies above the direct gap, so the index there is the real part of a complex one, which we haven't tested and which can change fast with the wavelength. The mean index doesn't rise from 656 nm to 486, where it is 4.82 and 4.47, so it has no Abbe number.", "Sunlight (AM1.5G) offers 52.1 mA/cm² above the band gap of 0.87 eV, of which a film 500 nm thick on a mirror, with no reflection at its front, absorbs 32.2 by direct transitions. With only the radiative loss of a perfect absorber with that gap, a film's efficiency would be 17.0%. With so indirect a gap a real film also absorbs with a phonon's help, as silicon does, and could be far more efficient.", "Spin–orbit coupling, which is left out, narrows the least direct gap by 0.21 eV, and may move the onsets by as much.", "The remaining notes are on the crystal's structure and ground state.", "The crystal's relaxation began in space group P-1 with 8 atoms in the primitive cell, and ended within 0.03 Å of the higher symmetry of space group P2_1/m.", "In our tests on compounds of Rh, Ir, Pd, Pt or Au with oxygen or a halogen, so narrow a gap in r²SCAN+rVV10 was typically 45 to 65% narrower than HSE06's, which may itself be too wide."]}, "run_times": {"this_property": ["HSE06 single point with band energies (8 atoms, 72 k-points, bands at 7 k-points): 57 s on 16 vCPUs (Intel Xeon).", "HSE06 single point (8 atoms, 72 k-points): 91 s on 16 vCPUs (Intel Xeon).", "r²SCAN+rVV10 single point with independent-particle optics, 2 runs (8 atoms, 160 k-points): 20 s (1 k-point for the optics, 23 empty bands) and 3.8 min (50 empty bands, k·p interpolation between the k-points) on 16 vCPUs (Intel Xeon).", "Together these used 1.8 vCPU-hours."]}}